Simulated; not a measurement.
{"formula": "Ag13Sb2", "space_group": "P-1", "property": "Bader charges", "method": {"name": "r²SCAN, with Bader's analysis of the density", "program": "our DFT code", "known_error": "In our tests on over 100 crystals, our DFT code's and VASP's mean charges of an element differed by 0.01 e in the median, and by about 0.3 e at most, in perchlorates, where our DFT code's match a calculation with all the electrons."}, "notes": ["A Bader charge is not an oxidation state: in a salt it's usually smaller, and in an alloy it also counts how the atoms share the space.", "Our own script averages the atoms' charges, and gives any maximum of the density on a bond between two like atoms of a non-metal or metalloid to those atoms.", "Electrons between the atoms, as in an electride, count as an atom's unless the density has a maximum there.", "The values leave out spin–orbit coupling."], "values": {"mean_charges_e": {"Ag": 0.0, "Sb": 0.0}, "mean_basin_volumes_Å3": {"Ag": 17.8, "Sb": 22.6}}, "structure": {"cell": {"a": 5.054, "b": 7.297, "c": 7.937, "alpha": 71.88, "beta": 83.63, "gamma": 90.99}, "sites": [["Ag", "1a", 0, 0, 0], ["Ag", "2i", 0.0708, 0.1366, 0.6003], ["Ag", "2i", 0.1975, 0.3923, 0.7905], ["Ag", "2i", 0.2706, 0.5381, 0.4028], ["Ag", "2i", 0.3417, 0.6723, 0.006], ["Ag", "2i", 0.4035, 0.7993, 0.595], ["Ag", "2i", 0.4641, 0.9279, 0.2026], ["Sb", "2i", 0.1289, 0.2659, 0.201]], "relaxed_in": "r²SCAN", "starting_structure": "a calculated one from the Alexandria database"}, "ground_state": {"method": "r²SCAN", "program": "our DFT code", "energy_above_hull_meV_per_atom": 34, "magnetic_order": "none"}, "run_times": {"this_property": ["Our DFT code, r²SCAN single point with Bader charges (15 atoms, 350 k-points): 33 s on 16 vCPUs (AMD EPYC)."]}}